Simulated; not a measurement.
{"formula": "RbNaSnF6", "space_group": "Pbcn", "property": "Bader charges", "method": {"name": "r²SCAN, with Bader's analysis of the density", "program": "our DFT code", "known_error": "In our tests on over 100 crystals, our DFT code's and VASP's mean charges of an element differed by 0.01 e in the median, and by about 0.3 e at most, in perchlorates, where our DFT code's match a calculation with all the electrons."}, "notes": ["A Bader charge is not an oxidation state: in a salt it's usually smaller, and in an alloy it also counts how the atoms share the space.", "Our own script averages the atoms' charges, and gives any maximum of the density on a bond between two like atoms of a non-metal or metalloid to those atoms.", "The values leave out spin–orbit coupling.", "The remaining notes are on the crystal's structure and ground state.", "The gap of a halide in r²SCAN is typically 25 to 35% too narrow, by our tests."], "structure": {"cell": {"a": 8.118, "b": 13.113, "c": 10.872}, "sites": [["Rb", "4c", 0, 0.069, 0.25], ["Rb", "4c", 0, 0.6297, 0.25], ["Na", "8d", 0.2455, 0.358, 0.0755], ["Sn", "8d", 0.2508, 0.3632, 0.4276], ["F", "8d", 0.0195, 0.3837, 0.4751], ["F", "8d", 0.0177, 0.1621, 0.8821], ["F", "8d", 0.1852, 0.0002, 0.4833], ["F", "8d", 0.2073, 0.2204, 0.3782], ["F", "8d", 0.2088, 0.424, 0.2639], ["F", "8d", 0.2122, 0.1868, 0.0982]], "relaxed_in": "r²SCAN", "starting_structure": "a measured one from the Crystallography Open Database"}, "values": {"mean_charges_e": {"Rb": 0.93, "Na": 0.91, "Sn": 2.83, "F": -0.78}, "mean_basin_volumes_Å3": {"Rb": 26.5, "Na": 8.0, "Sn": 9.3, "F": 16.6}}, "ground_state": {"method": "r²SCAN", "program": "our DFT code", "energy_above_hull_meV_per_atom": 1, "magnetic_order": "none"}, "run_times": {"this_property": ["Our DFT code, r²SCAN single point with Bader charges (72 atoms, 54 k-points): 41 s on 16 vCPUs (Intel Xeon)."]}}